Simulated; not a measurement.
{"formula": "ScZr2Zn", "space_group": "P4mm", "property": "optical response and colour of a metal", "method": {"name": "r²SCAN", "program": "dft", "known_error": "In our tests on 21 metals, its reflectance near 633 nm missed the measured one by 4 percentage points in the median, but by 19 to 28 in copper, TiN and AuAl₂, and in an earlier test by 38 in VN."}, "notes": ["The spectrum is that of independent particles, without local fields or spin–orbit coupling. The free electrons' damping isn't calculated, but taken as 0.1 eV. The transitions between bands are smeared by 0.1 eV, and their lifetimes, which would smooth peaks and dips, are left out.", "A reflectance is a flat surface's at normal incidence, and the colour is that of its mirror reflection in daylight. They and ε are means over polarisations. The film is free-standing and has that mean ε, and the sunlight is AM1.5G. The sphere is far smaller than the wavelength, and a value for a range is a mean over photon energy.", "These are the figures of the magnetic order that is given, and can change much with that order. The plasma energy and colour can be far off if the moments are false.", "The lowest plasmon is taken as the first energy at which ε₁ rises through zero with an ε₂ under 2, or under 5 if that zero is sharp. The strongest peak of energy loss can lie far higher. Over 8 eV ε₁ often grazes zero, so the plasmon can be many eV wide, and another zero could have counted. Its energy hasn't been tested against measurement."], "caution": "The crystal's structure or ground state is in some doubt; see the notes after the results.", "values": {"unscreened_plasma_energy_of_free_electrons_eV": 3.04, "least_unscreened_plasma_energy_over_polarisations_eV": 1.93, "polarisation_of_plasmon_and_onset": "across c", "lowest_plasmon_eV": 14.73, "interband_onset_eV": null, "reflectance_percent": {"450 nm": 51, "550 nm": 51, "633 nm": 56, "650 nm": 56}, "permittivity_at_633_nm": {"ε1": -2.5, "ε2": 19}, "interband_ε2": {"0.5 eV": 79, "0.75 eV": 48, "1 eV": 40, "1.25 eV": 27, "1.5 eV": 24, "2 eV": 19, "3 eV": 14, "5 eV": 7.1}, "plasmonic_quality_−ε1/ε2_at_633_nm": 0.13, "colour_CIELAB": {"L*": 77, "a*": 4, "b*": 1, "C*": 4}, "sunlight_absorbed_by_an_opaque_piece_percent": 42, "daylight_through_a_10_nm_film_percent": 27, "width_of_hyperbolic_range_eV": 0.0, "absorption_of_a_small_sphere_in_water_um2_per_um3": {"400 to 700 nm": 16, "700 to 1350 nm": 5.3}, "mean_interband_ε2_from_800_to_2500_nm": 40}, "structure": {"cell": {"a": 3.247, "c": 8.047}, "sites": [["Sc", "1a", 0, 0, 0], ["Zr", "1a", 0, 0, 0.4399], ["Zr", "1b", 0.5, 0.5, 0.7112], ["Zn", "1b", 0.5, 0.5, 0.2151]], "relaxed_in": "r²SCAN", "starting_structure": "a calculated one from the Alexandria database"}, "ground_state": {"method": "r²SCAN", "program": "dft", "energy_above_hull_meV_per_atom": 44, "magnetic_order": "ferromagnetic", "kind_of_order_is_decided_in_this_method": false}, "notes_on_the_results": {"notes": ["The free electrons' plasma energy is 3.04 eV (3.5 across c and 1.9 along c). The plasmon is given for light polarised across c, where the crystal conducts best. That polarisation's ε₁ first rises through zero at 2.22 eV, but with an ε₂ of 14 that is too damped to count as a plasmon. The lowest zero that is sharp, or has little loss, is the plasmon at 14.73 eV.", "For light polarised across c, the ε₂ of the transitions between bands is already over 1 at 0.3 eV, the lowest energy that is looked at, so no onset is given. A clear window, in which it stays under 1 just above the plasmon, is looked for only where the plasmon lies under 5 eV.", "The absorption of a small sphere of it in water has no strong, clear peak between 0.5 and 5 eV, but rises to 71 μm² per μm³ by 5 eV. The sphere's plasmon needs ε₁ near −3.5 and a small ε₂.", "From 2.23 eV to 2.64 eV, ε₁ is negative for one polarisation and positive for another, and that is the widest of several such stretches. But to count as hyperbolic it has to be larger in size than ε₂ in both, and no such range is 0.05 eV wide. Within that stretch it comes nearest at 2.40 eV, where ε is 3.0 + 15i across c and −3.6 + 14i along c.", "The remaining notes are on the crystal's structure and ground state.", "The magnetic order is undecided, since the lowest states are too close to rank with confidence. DFT often gives a metal weak moments that the real one lacks, so this one's may not be real."]}, "run_times": {"this_property": ["r²SCAN single point with independent-particle optics (4 atoms, 2,400 k-points, 600-point k-mesh for the optics, 65 bands, k·p interpolation between the k-points, spin-polarised): 99 s on 4 vCPUs (AMD EPYC)."]}}